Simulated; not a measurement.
{"formula": "Ga7AlAs8", "space_group": "F-43m", "property": "band gap's change with temperature", "method": {"name": "the non-adiabatic theory of Allen, Heine and Cardona, with r²SCAN's electrons and harmonic phonons from displaced atoms in a supercell, and a learned potential's thermal expansion", "program": "VASP 6.6.1, with our DFT code for the Born charges, the electronic permittivity and the expansion's effect on the gap; UPET 0.3.1 for the learned potentials; phonopy 4.13.0 to test the phonons; and our own scripts for the force constants, the longest polar waves, Fröhlich's estimate and the expansion", "known_error": "In our tests on tetrahedral group IV, III–V and II–VI semiconductors, 12 slopes near 300 K were typically 12% off measurement, mostly too gentle, and 15 zero-point shifts 40% off (most against the values in Miglio et al., arXiv:2011.12765), mostly too large in size, but other crystals may err far more: in LiH the method missed nearly all of the gap's measured fall from 0 to 300 K."}, "notes": ["Each shift, and each change of the cell, is from the static crystal, whose atoms are at rest. A band edge's shift is positive upward in energy. The edges' wave vectors are the ground state's, and a real or warm crystal may order its valleys otherwise. Excitons, spin–orbit coupling and the phonons' anharmonicity are left out.", "The thermal expansion is by the quasi-harmonic approximation to first order, in the learned potential PET-OMAD, on a structure that the potential relaxed and DFT didn't. Its strains are put on the cell that is given, and DFT gives their effect on the gap.", "Such potentials' expansions are typically 10 to 20% off measurement, and sometimes far more.", "The phonons were calculated in one supercell, of 64 atoms and with one wave vector for its electrons, and interpolated to a mesh of 10×10×10, with a correction for longer polar waves.", "Fröhlich's binding, αħω, is what the field of the polar phonons alone would give a carrier at its band edge, and is only for comparison. Its mass is the square of the mean of √m over directions and over the edge's bands, a polar phonon's energy from the edge.", "The gap at 300 K is the ground state's gap plus the shift, so it has that gap's error."], "values": {"slope_at_300_K_meV_per_K": -0.39, "zero_point_shift_meV": -69, "shift_at_300_K_meV": -148, "change_from_0_to_300_K_meV": -79, "band_gap_at_300_K_in_r²SCAN_eV": 0.93, "by_vibrations_at_a_fixed_lattice": {"slope_at_300_K_meV_per_K": -0.27, "zero_point_shift_meV": -38, "shift_at_300_K_meV": -96}, "by_thermal_expansion": {"slope_at_300_K_meV_per_K": -0.13, "zero_point_shift_meV": -31, "shift_at_300_K_meV": -52}, "valence_edge_at_a_fixed_lattice": {"slope_at_300_K_meV_per_K": 0.15, "zero_point_shift_meV": 23, "shift_at_300_K_meV": 56}, "conduction_edge_at_a_fixed_lattice": {"slope_at_300_K_meV_per_K": -0.11, "zero_point_shift_meV": -15, "shift_at_300_K_meV": -40}, "frohlich_coupling": {"hole": 0.16, "electron": 0.064}, "frohlich_binding_meV": {"hole": 6, "electron": 2}, "frohlich_mass_m_e": {"hole": 0.4, "electron": 0.062}, "mean_electronic_permittivity": 11.1, "mean_static_permittivity": 13.1, "mean_polar_phonon_meV": 37, "mean_phonon_meV": 24, "rms_displacement_along_one_axis_pm": {"Al": {"0 K": 5.1, "300 K": 8.9}, "Ga": {"0 K": 4.3, "300 K": 9.0}, "As": {"0 K": 4.0, "300 K": 8.3}}, "volume_change_in_a_learned_potential_percent": {"0 K": 0.41, "300 K": 0.68}}, "structure": {"cell": {"a": 11.337}, "sites": [["Ga", "4a", 0, 0, 0], ["Ga", "24g", 0.0002, 0.25, 0.25], ["Al", "4b", 0.5, 0.5, 0.5], ["As", "16e", 0.3751, 0.3751, 0.3751], ["As", "16e", 0.875, 0.875, 0.875]], "relaxed_in": "r²SCAN", "starting_structure": "an ordered model of a disordered alloy, made by putting other elements into a structure from the Materials Project or the Crystallography Open Database and relaxing it with the learned potential PET-OMat"}, "ground_state": {"method": "r²SCAN", "program": "our DFT code", "energy_above_hull_meV_per_atom": 1, "band_gap_eV": 1.08, "magnetic_order": "none"}, "notes_on_the_results": {"notes": ["A second learned potential, PET-MAD, gives its own expansion, likewise of a structure that it relaxed, which moves the gap by −31 meV at 0 K and −57 meV at 300 K, with a slope of −0.147 meV/K.", "Halving that mesh moves the shifts at 0 and 300 K by 6 and 4 meV, and the slope by 0.01 meV/K.", "In VASP's runs for the vibrations, the gap between the wave vectors of the ground state's edges is 1.06 eV before any shift.", "The remaining notes are on the crystal's structure and ground state.", "At its size, the gap in r²SCAN is typically 20 to 40% too narrow, by our tests, and can be under half the real one."]}, "run_times": {"this_property": ["Our DFT code, r²SCAN single point, 8 runs (16 atoms): from 13 s (4×4×4 k-mesh) to 21 s (5×5×5 k-mesh) on 4 vCPUs (AMD EPYC), summing to 2.3 min.", "Our DFT code, r²SCAN DFPT permittivity and Born charges with their ground state (16 atoms, 4×4×4 k-mesh, 7×7×7 k-mesh for the density and further k-points of its own for the field's response): 45 s on 16 vCPUs (AMD EPYC).", "The learned potential PET-OMAD, relaxation, and quasi-harmonic phonons in supercells (16-atom unit cell): 73 s on 4 vCPUs (AMD EPYC).", "Our DFT code, r²SCAN single point with band energies, 7 runs (16 atoms, bands at 8 k-points): from 14 s (3×3×3 k-mesh) to 18 s (4×4×4 k-mesh) on 4 vCPUs (AMD EPYC), summing to 1.9 min.", "The learned potential PET-MAD, relaxation, and quasi-harmonic phonons in supercells (16-atom unit cell): 2.0 min on 4 vCPUs (AMD EPYC)."]}}